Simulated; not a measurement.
{"formula": "Ba5InTe6", "space_group": "C2/m", "property": "Bader charges", "method": {"name": "r²SCAN+rVV10, with Bader's analysis of the density", "program": "our DFT code", "known_error": "In our tests on over 100 crystals, our DFT code's and VASP's mean charges of an element differed by 0.01 e in the median, and by about 0.3 e at most, in perchlorates, where our DFT code's match a calculation with all the electrons."}, "notes": ["A Bader charge is not an oxidation state: in a salt it's usually smaller, and in an alloy it also counts how the atoms share the space.", "Our own script averages the atoms' charges, and gives any maximum of the density on a bond between two like atoms of a non-metal or metalloid to those atoms.", "The values leave out spin–orbit coupling.", "The remaining notes are on the crystal's structure and ground state.", "r²SCAN+rVV10 can choose the wrong magnetic order, or give one to a crystal that really has none."], "caution": "The crystal's structure or ground state is in some doubt; see the notes after the results.", "structure": {"cell": {"a": 8.466, "b": 14.666, "c": 8.469, "beta": 109.49}, "sites": [["Ba", "2a", 0, 0, 0], ["Ba", "4g", 0, 0.3312, 0], ["Ba", "4h", 0, 0.1661, 0.5], ["In", "2d", 0, 0.5, 0.5], ["Te", "4i", 0.2628, 0, 0.7423], ["Te", "8j", 0.2396, 0.3408, 0.7408]], "relaxed_in": "r²SCAN+rVV10", "starting_structure": "a calculated one from the Alexandria database"}, "values": {"mean_charges_e": {"Ba": 1.4, "In": 0.74, "Te": -1.29}, "mean_basin_volumes_Å3": {"Ba": 29.6, "In": 27.1, "Te": 53.4}}, "ground_state": {"method": "r²SCAN+rVV10", "program": "our DFT code", "energy_above_hull_meV_per_atom": 92, "magnetic_order": "antiferromagnetic"}, "notes_on_the_results": {"notes": ["The remaining notes are on the crystal's structure and ground state.", "The ground state's band edges weren't searched for again with spin–orbit coupling, so its gap with that may be too wide.", "In r²SCAN+rVV10, a gap as narrow as this crystal's is often half the real one, or less."]}, "run_times": {"this_property": ["Our DFT code, r²SCAN+rVV10 single point with Bader charges (24 atoms, 96 k-points, spin-polarised): 6.2 min on 16 vCPUs (Intel Xeon)."]}}